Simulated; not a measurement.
{"material": "amorphous Al₀.₆Sc₀.₄O₀.₉₁N₀.₃₉ on monolayer WSe₂", "family": "amorphous insulators on monolayer channels", "design": {"channel": "WSe2", "host": "Al", "guest": "Sc", "share": 0.4, "nitrogen": 0.3}, "what": "one periodic stack of amorphous Al₀.₆Sc₀.₄O₀.₉₁N₀.₃₉ and monolayer WSe₂, with two interfaces", "formula": "Al36Sc24W12H8N24O58Se24", "method": "A stack is periodic, with one perfect trigonal prismatic sheet of 12 formula units between the two faces of a film of the insulator. The film was melted and quenched alone by the learned potential PET-MAD, with every mass set to 25 u, and four hydrogens on each face, which extra anions balance (two H₂O in an oxide). Restraints kept it within 21 Å, the anions apart, and each hydrogen on an anion near its face. That potential, with D3's dispersion, laid the sheet on the film and set the stack's height. Then r²SCAN+rVV10 relaxed its atoms for up to about eight steps at Γ, and r²SCAN at one other k-point lined up the sheet and the film's middle by the potentials at their atoms. The insulator's edges are medians over 6 cells of the glass alone, which PET-MAD quenched and r²SCAN relaxed. They are from PBE0 with 1/ε∞ of exact exchange, in one snapshot of PET-MAD's zero-point and 300 K vibrations. The sheet is cut from the 2H crystal, as r²SCAN+rVV10 relaxes that. Its edges are the free sheet's in HSE06, each moved as spin–orbit coupling moves r²SCAN's. The code is our DFT code, but for the crystal, the spin–orbit shifts and the glass's ε∞, which are VASP's.", "check_against_measurements": {"summary": "This method failed its check, against 20 barriers for holes by photoemission on MoS₂ and WS₂ of one or more layers. A change of insulator was 1.31 eV off (root mean square), where 0.5 was allowed and predicting no change gives 1.28. The values were 1.0 eV off, and the worst, one each of TiO₂ and ZnO, 2.5 eV. Three changes of channel on silica were 0.95 eV off, against 0.57. Six conduction edges by internal photoemission were from 0.4 eV too low to 1.4 eV too high. These figures are from before hydrogen was tethered to the anions in the melt. The channel's gap, which the barrier for electrons subtracts, is unchecked, as are the density, the permittivity and the bonds.", "properties": {}}, "caveats": ["The barriers rest on the dipoles of the film's faces, which the potential and the assumed amount of hydrogen set, and the standard errors leave that out. The potential feels no long-range field, and nothing keeps a film unpolarised. So a stack's barriers are for the film's middle, between faces whose own can differ by 2 eV. An insulator that is grown on a sheet may meet it quite differently, and its screening of the sheet's gap isn't included.", "A stack has a gap if r²SCAN gives it over 0.3 eV at its one k-point. The others are averaged in, and the mean is unsound if they are the majority.", "By our own rule, a cell is partly crystallised if its cations' strongest Bragg peak is over half a perfect crystal's. Glassy ones have 0.15 to 0.4 of it, and some lie between.", "The hybrid's gaps of these glasses can miss those of real films by about 2 eV either way. Silica's is 9.9 eV against a measured 8.9 (Afanas'ev and Stesmans, 2000).", "The quick quench leaves defects in some films, such as molecules of water, or silicon with under four anions."], "this_stack": {"electron_barrier_ev": 1.504, "hole_barrier_ev": 1.578, "r2scan_gap_at_one_k_point_ev": 1.872}, "mean_of_all_stacks": {"electron_barrier_ev": 1.585, "hole_barrier_ev": 1.494, "percent_with_a_gap": 100.0}, "partly_crystallised": false, "strongest_bragg_peak_of_the_cations": 0.237, "closest_pair_across_without_hydrogen": {"atoms": "Se–O", "angstrom": 3.05}, "hydrogens_on_no_anion": 0, "oxygens_with_two_or_more_hydrogens": 0, "quench_ps": 14.7, "structure_from_learned_potential": {"lattice_angstrom": [[11.424, 0.0, 0.0], [-5.712, 9.894, 0.0], [0.0, 0.0, 24.824]], "sites_fractional": [["W", 0.1755, 0.6755, 0.0683], ["Se", 0.842, 0.3419, 0.9998], ["Se", 0.8415, 0.341, 0.1332], ["W", 0.3419, 0.0085, 0.0679], ["Se", 0.0092, 0.6751, 0.0011], ["Se", 0.0075, 0.6746, 0.1342], ["W", 0.1751, 0.1762, 0.068], ["Se", 0.8414, 0.8416, 0.0008], ["Se", 0.8417, 0.8423, 0.1353], ["W", 0.3431, 0.5088, 0.0688], ["Se", 0.0074, 0.1752, 0.0016], ["Se", 0.008, 0.1763, 0.1345], ["W", 0.5094, 0.8417, 0.0679], ["Se", 0.1773, 0.5103, 0.0024], ["Se", 0.1743, 0.5078, 0.1351], ["W", 0.5082, 0.3415, 0.0681], ["Se", 0.1746, 0.0083, 0.0011], ["Se", 0.1738, 0.0091, 0.1344], ["W", 0.6752, 0.6754, 0.0682], ["Se", 0.3418, 0.3422, 0.0011], ["Se", 0.3415, 0.341, 0.1356], ["W", 0.8407, 0.0077, 0.068], ["Se", 0.5086, 0.6745, 0.0011], ["Se", 0.5094, 0.6759, 0.1357], ["W", 0.6745, 0.1747, 0.0671], ["Se", 0.3418, 0.8415, 0.001], ["Se", 0.3429, 0.8411, 0.1343], ["W", 0.841, 0.5078, 0.0672], ["Se", 0.5076, 0.1751, 0.0006], ["Se", 0.5085, 0.1746, 0.135], ["W", 0.0072, 0.8417, 0.068], ["Se", 0.6744, 0.5086, 0.0007], ["Se", 0.6754, 0.508, 0.1349], ["W", 0.0083, 0.3426, 0.0674], ["Se", 0.6749, 0.0078, 0.0004], ["Se", 0.6751, 0.0094, 0.1348], ["N", 0.168, 0.574, 0.3207], ["N", 0.1041, 0.404, 0.8798], ["O", 0.5585, 0.6284, 0.4658], ["O", 0.7268, 0.7551, 0.58], ["Al", 0.8615, 0.6146, 0.828], ["O", 0.728, 0.4253, 0.7151], ["Al", 0.8753, 0.0913, 0.4914], ["O", 0.798, 0.5159, 0.3464], ["Sc", 0.3483, 0.1912, 0.7908], ["O", 0.6018, 0.1562, 0.5223], ["O", 0.5806, 0.0321, 0.4128], ["O", 0.9704, 0.6243, 0.2664], ["N", 0.205, 0.9705, 0.5524], ["Al", 0.827, 0.5281, 0.5378], ["Al", 0.0021, 0.1857, 0.309], ["Al", 0.161, 0.3436, 0.4528], ["Al", 0.8833, 0.3613, 0.4512], ["O", 0.1887, 0.2022, 0.5566], ["Al", 0.4352, 0.5044, 0.7805], ["O", 0.3251, 0.5555, 0.7551], ["Al", 0.5132, 0.3702, 0.5772], ["O", 0.7717, 0.9735, 0.4414], ["O", 0.8565, 0.6902, 0.764], ["O", 0.6114, 0.0412, 0.2847], ["O", 0.9637, 0.2579, 0.4592], ["O", 0.6021, 0.6476, 0.7772], ["Al", 0.4103, 0.6351, 0.4948], ["O", 0.7357, 0.2536, 0.6197], ["O", 0.3461, 0.8515, 0.7414], ["O", 0.7122, 0.3018, 0.4279], ["Sc", 0.9786, 0.6872, 0.431], ["O", 0.6626, 0.8851, 0.6525], ["Sc", 0.1444, 0.3944, 0.7269], ["Al", 0.7465, 0.4032, 0.6457], ["Al", 0.8841, 0.6848, 0.3156], ["Al", 0.2608, 0.4772, 0.3219], ["O", 0.1234, 0.906, 0.4377], ["O", 0.8633, 0.7819, 0.4281], ["O", 0.7439, 0.5462, 0.4805], ["Al", 0.377, 0.7746, 0.5986], ["O", 0.8739, 0.1341, 0.6604], ["O", 0.8275, 0.1223, 0.5545], ["O", 0.3966, 0.7, 0.6589], ["O", 0.446, 0.9566, 0.604], ["Sc", 0.8067, 0.9556, 0.596], ["Al", 0.7024, 0.0262, 0.6935], ["O", 0.9167, 0.4471, 0.5149], ["Sc", 0.8951, 0.7471, 0.6339], ["Al", 0.6571, 0.372, 0.3713], ["N", 0.9799, 0.9678, 0.6251], ["O", 0.43, 0.5752, 0.2998], ["O", 0.6833, 0.4779, 0.8157], ["O", 0.3909, 0.7343, 0.4449], ["Sc", 0.9637, 0.5887, 0.7273], ["O", 0.9883, 0.4941, 0.4085], ["N", 0.4564, 0.2088, 0.6119], ["N", 0.1898, 0.6893, 0.5829], ["O", 0.4689, 0.356, 0.509], ["O", 0.4347, 0.4489, 0.6131], ["Sc", 0.1792, 0.7564, 0.3014], ["Al", 0.0756, 0.0221, 0.5624], ["N", 0.3258, 0.8675, 0.3632], ["Al", 0.8643, 0.1087, 0.8036], ["O", 0.5937, 0.0872, 0.7024], ["Al", 0.0175, 0.1001, 0.6773], ["O", 0.9769, 0.9812, 0.7312], ["Al", 0.2715, 0.9781, 0.3985], ["Sc", 0.7859, 0.8365, 0.7671], ["Al", 0.0816, 0.559, 0.6345], ["O", 0.6922, 0.4556, 0.5865], ["O", 0.1266, 0.6832, 0.4801], ["Sc", 0.9572, 0.4621, 0.323], ["O", 0.2444, 0.4613, 0.3982], ["Sc", 0.7374, 0.0436, 0.3682], ["Al", 0.1291, 0.7856, 0.539], ["N", 0.3098, 0.0836, 0.7118], ["Al", 0.5682, 0.1462, 0.4556], ["Al", 0.7228, 0.2139, 0.29], ["Sc", 0.1196, 0.9297, 0.738], ["Sc", 0.3051, 0.0073, 0.6252], ["O", 0.4768, 0.4027, 0.7362], ["N", 0.2737, 0.9418, 0.2523], ["N", 0.0518, 0.4038, 0.5971], ["Al", 0.5712, 0.4781, 0.4611], ["O", 0.8777, 0.9665, 0.8313], ["N", 0.1861, 0.2905, 0.3127], ["Sc", 0.7052, 0.3237, 0.791], ["O", 0.173, 0.0241, 0.8121], ["Sc", 0.2993, 0.1594, 0.4981], ["Sc", 0.3051, 0.2648, 0.3688], ["O", 0.1042, 0.1377, 0.8843], ["O", 0.034, 0.7245, 0.3565], ["Sc", 0.2202, 0.3709, 0.5888], ["O", 0.9754, 0.8517, 0.2831], ["Sc", 0.011, 0.9938, 0.4258], ["N", 0.9577, 0.7761, 0.8674], ["Al", 0.582, 0.7222, 0.3038], ["O", 0.3984, 0.104, 0.4434], ["Al", 0.3076, 0.6883, 0.72], ["O", 0.597, 0.2437, 0.3227], ["Sc", 0.366, 0.2816, 0.6738], ["Al", 0.4667, 0.8607, 0.3954], ["Al", 0.8877, 0.2497, 0.6048], ["N", 0.1765, 0.2691, 0.673], ["Al", 0.1094, 0.5323, 0.533], ["N", 0.5897, 0.8326, 0.3587], ["Al", 0.8613, 0.9125, 0.2883], ["N", 0.8748, 0.2395, 0.3279], ["O", 0.7475, 0.992, 0.7557], ["N", 0.7944, 0.2129, 0.8343], ["N", 0.9439, 0.9803, 0.5105], ["O", 0.0517, 0.7806, 0.6845], ["Al", 0.6722, 0.5483, 0.7426], ["O", 0.7413, 0.7247, 0.3237], ["N", 0.0292, 0.2654, 0.7882], ["O", 0.4659, 0.7175, 0.5578], ["O", 0.5281, 0.3983, 0.3977], ["O", 0.9077, 0.0145, 0.3516], ["Al", 0.4434, 0.0302, 0.7382], ["N", 0.2324, 0.4806, 0.5066], ["Sc", 0.1524, 0.0349, 0.2727], ["Sc", 0.4323, 0.0419, 0.3071], ["Al", 0.5677, 0.1365, 0.5898], ["Sc", 0.818, 0.764, 0.5107], ["Al", 0.0238, 0.9613, 0.8532], ["O", 0.9792, 0.0691, 0.2557], ["N", 0.9232, 0.4972, 0.8051], ["O", 0.914, 0.5384, 0.6419], ["O", 0.693, 0.8593, 0.2565], ["O", 0.705, 0.647, 0.6778], ["O", 0.8145, 0.3599, 0.2508], ["Sc", 0.202, 0.6158, 0.4066], ["N", 0.1251, 0.5641, 0.7052], ["Al", 0.9688, 0.3751, 0.8334], ["N", 0.9417, 0.7111, 0.5502], ["Sc", 0.5642, 0.6789, 0.6324], ["O", 0.5003, 0.1565, 0.7931], ["N", 0.1866, 0.1978, 0.4396], ["N", 0.2699, 0.0814, 0.3407], ["Sc", 0.6886, 0.7761, 0.4082], ["Al", 0.1546, 0.2985, 0.8449], ["O", 0.3227, 0.3543, 0.8205], ["H", 0.7697, 0.4019, 0.2335], ["H", 0.2921, 0.928, 0.2133], ["H", 0.9589, 0.6183, 0.2278], ["H", 0.665, 0.9291, 0.2565], ["H", 0.7334, 0.1743, 0.8673], ["H", 0.0078, 0.7633, 0.8988], ["H", 0.1499, 0.4761, 0.908], ["H", 0.0638, 0.1481, 0.9173]]}, "structure_after_r2scan": {"lattice_angstrom": [[11.424, 0.0, 0.0], [-5.712, 9.894, 0.0], [0.0, 0.0, 24.824]], "sites_fractional": [["W", 0.2487, 0.7456, 0.0683], ["Se", 0.9141, 0.4113, 0.0004], ["Se", 0.9161, 0.4127, 0.135], ["W", 0.4141, 0.078, 0.0688], ["Se", 0.0818, 0.7457, 0.0011], ["Se", 0.0806, 0.7443, 0.1351], ["W", 0.2478, 0.2457, 0.0688], ["Se", 0.9145, 0.9122, 0.001], ["Se", 0.9131, 0.9103, 0.1358], ["W", 0.4145, 0.578, 0.068], ["Se", 0.0809, 0.2453, 0.0023], ["Se", 0.081, 0.2463, 0.1362], ["W", 0.5821, 0.912, 0.0682], ["Se", 0.2487, 0.5797, 0.001], ["Se", 0.2484, 0.5787, 0.1357], ["W", 0.5806, 0.4114, 0.0683], ["Se", 0.248, 0.0787, 0.0015], ["Se", 0.2464, 0.0792, 0.136], ["W", 0.7477, 0.7446, 0.0678], ["Se", 0.4139, 0.4109, 0.0008], ["Se", 0.4147, 0.4124, 0.1359], ["W", 0.9143, 0.0781, 0.0692], ["Se", 0.5812, 0.7451, 0.0005], ["Se", 0.5807, 0.7439, 0.135], ["W", 0.7484, 0.2452, 0.0685], ["Se", 0.4152, 0.9126, 0.0011], ["Se", 0.4163, 0.9113, 0.1355], ["W", 0.9141, 0.5779, 0.0677], ["Se", 0.5808, 0.2443, 0.0013], ["Se", 0.5811, 0.245, 0.1357], ["W", 0.0804, 0.9118, 0.0684], ["Se", 0.7471, 0.5775, 0.0005], ["Se", 0.7478, 0.5782, 0.1355], ["W", 0.0816, 0.4129, 0.068], ["Se", 0.7489, 0.0789, 0.0011], ["Se", 0.748, 0.0785, 0.1363], ["N", 0.1492, 0.5552, 0.3192], ["N", 0.0853, 0.3883, 0.8816], ["O", 0.5435, 0.6124, 0.4664], ["O", 0.7098, 0.7382, 0.5805], ["Al", 0.8432, 0.5983, 0.8279], ["O", 0.7094, 0.408, 0.715], ["Al", 0.8575, 0.0741, 0.4909], ["O", 0.7797, 0.4979, 0.3459], ["Sc", 0.332, 0.1782, 0.7911], ["O", 0.584, 0.1379, 0.5217], ["O", 0.5623, 0.015, 0.4112], ["O", 0.9501, 0.6056, 0.2655], ["N", 0.1873, 0.9544, 0.5522], ["Al", 0.8101, 0.5106, 0.5377], ["Al", 0.9857, 0.1695, 0.3074], ["Al", 0.1438, 0.3268, 0.4525], ["Al", 0.8661, 0.3444, 0.4511], ["O", 0.1703, 0.1858, 0.5572], ["Al", 0.4165, 0.4876, 0.7807], ["O", 0.3069, 0.539, 0.7553], ["Al", 0.4966, 0.3544, 0.5774], ["O", 0.7553, 0.9582, 0.4401], ["O", 0.8369, 0.673, 0.764], ["O", 0.5941, 0.0239, 0.2844], ["O", 0.9465, 0.2409, 0.4588], ["O", 0.583, 0.6308, 0.7768], ["Al", 0.394, 0.618, 0.4948], ["O", 0.7188, 0.2373, 0.6191], ["O", 0.3311, 0.8367, 0.7409], ["O", 0.6952, 0.2836, 0.4272], ["Sc", 0.9615, 0.6707, 0.4309], ["O", 0.6456, 0.8686, 0.6533], ["Sc", 0.1258, 0.3777, 0.7269], ["Al", 0.7293, 0.3863, 0.6457], ["Al", 0.8661, 0.6671, 0.3155], ["Al", 0.2437, 0.4586, 0.3211], ["O", 0.1041, 0.8862, 0.4368], ["O", 0.8449, 0.7647, 0.4278], ["O", 0.7276, 0.5284, 0.4802], ["Al", 0.3598, 0.7573, 0.5985], ["O", 0.8569, 0.1186, 0.6609], ["O", 0.8124, 0.1067, 0.5543], ["O", 0.3779, 0.681, 0.6587], ["O", 0.4295, 0.9395, 0.6041], ["Sc", 0.7884, 0.9387, 0.5957], ["Al", 0.6853, 0.0107, 0.6938], ["O", 0.9007, 0.4306, 0.5148], ["Sc", 0.8765, 0.7305, 0.6337], ["Al", 0.6395, 0.354, 0.3711], ["N", 0.9618, 0.9508, 0.625], ["O", 0.4139, 0.5578, 0.2994], ["O", 0.6649, 0.4621, 0.8155], ["O", 0.3741, 0.7168, 0.4449], ["Sc", 0.946, 0.5729, 0.7271], ["O", 0.9709, 0.4757, 0.4078], ["N", 0.4382, 0.1912, 0.6111], ["N", 0.1728, 0.6729, 0.5827], ["O", 0.4515, 0.3415, 0.5095], ["O", 0.4177, 0.4324, 0.6137], ["Sc", 0.1601, 0.7384, 0.3007], ["Al", 0.0574, 0.0055, 0.5622], ["N", 0.3067, 0.8477, 0.3631], ["Al", 0.8457, 0.0921, 0.8044], ["O", 0.5791, 0.0749, 0.7036], ["Al", 0.9991, 0.0826, 0.6772], ["O", 0.9579, 0.9636, 0.731], ["Al", 0.2541, 0.9598, 0.399], ["Sc", 0.7672, 0.8202, 0.7663], ["Al", 0.0651, 0.5432, 0.6344], ["O", 0.6755, 0.4398, 0.5867], ["O", 0.1098, 0.6656, 0.4795], ["Sc", 0.9387, 0.4444, 0.3226], ["O", 0.2269, 0.4437, 0.3973], ["Sc", 0.7202, 0.0279, 0.3661], ["Al", 0.1124, 0.769, 0.5384], ["N", 0.2933, 0.0683, 0.7116], ["Al", 0.5508, 0.128, 0.4549], ["Al", 0.7045, 0.1974, 0.2879], ["Sc", 0.1024, 0.9148, 0.7385], ["Sc", 0.2873, 0.9894, 0.6248], ["O", 0.4576, 0.384, 0.7373], ["N", 0.2577, 0.9277, 0.2525], ["N", 0.0363, 0.388, 0.5976], ["Al", 0.5553, 0.4615, 0.4614], ["O", 0.8589, 0.9485, 0.8313], ["N", 0.1705, 0.2713, 0.3123], ["Sc", 0.6872, 0.3078, 0.791], ["O", 0.1561, 0.012, 0.8123], ["Sc", 0.2838, 0.1436, 0.4992], ["Sc", 0.2894, 0.2489, 0.3693], ["O", 0.0831, 0.1208, 0.8852], ["O", 0.0157, 0.7032, 0.356], ["Sc", 0.2042, 0.3552, 0.5894], ["O", 0.962, 0.8364, 0.2847], ["Sc", 0.994, 0.9765, 0.4257], ["N", 0.9456, 0.7621, 0.8661], ["Al", 0.5664, 0.705, 0.3034], ["O", 0.3804, 0.0855, 0.4439], ["Al", 0.2907, 0.6722, 0.7201], ["O", 0.58, 0.2266, 0.3222], ["Sc", 0.3486, 0.2646, 0.674], ["Al", 0.4491, 0.8426, 0.3952], ["Al", 0.871, 0.2337, 0.6046], ["N", 0.1594, 0.2517, 0.6738], ["Al", 0.0935, 0.5162, 0.5326], ["N", 0.5722, 0.8158, 0.3579], ["Al", 0.8469, 0.8965, 0.2878], ["N", 0.8581, 0.2239, 0.3249], ["O", 0.7297, 0.9762, 0.7561], ["N", 0.7768, 0.1973, 0.8347], ["N", 0.9253, 0.962, 0.5102], ["O", 0.0326, 0.7642, 0.6856], ["Al", 0.6546, 0.5319, 0.7432], ["O", 0.7254, 0.7078, 0.3231], ["N", 0.0113, 0.2505, 0.7892], ["O", 0.4492, 0.7003, 0.5579], ["O", 0.5112, 0.3808, 0.3982], ["O", 0.8907, 0.9994, 0.3505], ["Al", 0.4273, 0.0156, 0.7385], ["N", 0.2165, 0.4642, 0.5062], ["Sc", 0.1377, 0.0216, 0.2744], ["Sc", 0.4163, 0.0234, 0.3077], ["Al", 0.5507, 0.1197, 0.5892], ["Sc", 0.8002, 0.7463, 0.5108], ["Al", 0.0064, 0.9462, 0.8532], ["O", 0.9638, 0.0528, 0.2545], ["N", 0.9052, 0.4808, 0.8052], ["O", 0.897, 0.5212, 0.6422], ["O", 0.6794, 0.8437, 0.2565], ["O", 0.6867, 0.6298, 0.678], ["O", 0.7874, 0.3406, 0.2467], ["Sc", 0.1848, 0.599, 0.406], ["N", 0.1079, 0.5488, 0.7053], ["Al", 0.9509, 0.3594, 0.8342], ["N", 0.9247, 0.694, 0.5499], ["Sc", 0.5471, 0.6616, 0.6327], ["O", 0.4821, 0.1412, 0.7935], ["N", 0.1703, 0.1804, 0.4402], ["N", 0.2543, 0.0652, 0.3417], ["Sc", 0.6709, 0.7606, 0.4083], ["Al", 0.1364, 0.2838, 0.8461], ["O", 0.3042, 0.3391, 0.8216], ["H", 0.7358, 0.3828, 0.2369], ["H", 0.2712, 0.9101, 0.2134], ["H", 0.9299, 0.5847, 0.2279], ["H", 0.6513, 0.913, 0.2552], ["H", 0.7114, 0.1575, 0.8663], ["H", 0.0102, 0.7512, 0.8913], ["H", 0.1273, 0.4571, 0.9113], ["H", 0.0397, 0.1304, 0.917]]}, "definitions": "The barrier for holes is the channel's valence edge less the insulator's, and that for electrons is the insulator's conduction edge less the channel's. By our own rule, the glass's valence edge passes over one filled level for every 20 anions, which in oxides usually puts it 0.2 to 0.7 eV under the highest, and with nitrogen can put it further. Its conduction edge passes over up to as many empty levels that are spread over fewer than ten atoms.", "run_times": ["r²SCAN and HSE06 on the channel in our DFT code, 2 runs (3 to 12 atoms): 24 to 45 s each on 16 vCPUs (AMD EPYC, Intel Xeon).", "melt, quench and vibrations of the glass with PET-MAD, 6 runs (120 atoms): 2,406 to 2,623 s each on 4 vCPUs (AMD EPYC).", "r²SCAN relaxation of the glass in our DFT code, 6 runs (120 atoms): 150 to 354 s each on 16 vCPUs (AMD EPYC).", "levels of the glass in our DFT code, once with HSE06 and twice with dielectric-dependent PBE0, 6 runs (120 atoms): 215 to 368 s each on 16 vCPUs (AMD EPYC, Intel Xeon).", "melt and quench of the film with PET-MAD, 16 runs (150 atoms): 1,250 to 2,654 s each on 4 vCPUs (AMD EPYC, Intel Xeon).", "relaxation of the sheet on the film with PET-MAD and D3, 16 runs (186 atoms): 527 to 788 s each on 4 vCPUs (AMD EPYC).", "r²SCAN+rVV10 relaxation of the stack in our DFT code, 16 runs (186 atoms): 102 to 157 s each on 16 vCPUs (AMD EPYC)."]}